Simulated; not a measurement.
{"formula": "SbAsO3", "space_group": "P2_1/c", "property": "electric field gradients and quadrupole couplings", "method": {"name": "r²SCAN+rVV10", "program": "dft", "known_error": "In our tests on 74 crystals, 83 quadrupole couplings of various elements lay typically 10% from the measured ones, and within 25% four times in five, though small ones can be far off."}, "notes": ["The gradients are for atoms at rest. Vzz is the tensor's principal value of largest size. A coupling is the size of eQVzz/h, for the isotope's tabulated quadrupole moment Q (Stone, IAEA, INDC(NDS)-0833, 2021). A site's number counts its element's sites in the structure's order.", "Spin–orbit coupling is left out, which can move the gradients at and beside Sb. In our tests it moved some heavy elements' by next to nothing, and Bi's in Bi₂Se₃ by over half.", "The remaining notes are on the crystal's structure and ground state.", "The gap in r²SCAN+rVV10 is typically 20 to 30% too narrow, by our tests."], "structure": {"cell": {"a": 4.553, "b": 13, "c": 6.735, "beta": 127.26}, "sites": [["Sb", "4e", 0.1846, 0.1444, 0.1772], ["As", "4e", 0.2801, 0.094, 0.7442], ["O", "4e", 0.0162, 0.5935, 0.6658], ["O", "4e", 0.1369, 0.2102, 0.5687], ["O", "4e", 0.3452, 0.6396, 0.4526]], "relaxed_in": "r²SCAN+rVV10", "starting_structure": "a measured one from the Crystallography Open Database"}, "values": {"sites": {"Sb": {"Vzz_1e21_V_per_m2": -38.5, "asymmetry": 0.23, "isotope": "121Sb", "quadrupole_coupling_size_MHz": 505, "highest_NQR_line_MHz": 150}, "As": {"Vzz_1e21_V_per_m2": -27.7, "asymmetry": 0.09, "Vzz_axis": "at 59° to its shortest bond (to O)", "isotope": "75As", "quadrupole_coupling_size_MHz": 208, "highest_NQR_line_MHz": 104}, "O1": {"Vzz_1e21_V_per_m2": 9.98, "asymmetry": 0.61, "isotope": "17O", "quadrupole_coupling_size_MHz": 6.18, "highest_NQR_line_MHz": 1.74}, "O2": {"Vzz_1e21_V_per_m2": 10.7, "asymmetry": 0.53, "isotope": "17O", "quadrupole_coupling_size_MHz": 6.61, "highest_NQR_line_MHz": 1.89}, "O3": {"Vzz_1e21_V_per_m2": 10.0, "asymmetry": 0.64, "isotope": "17O", "quadrupole_coupling_size_MHz": 6.21, "highest_NQR_line_MHz": 1.74}}}, "ground_state": {"method": "r²SCAN+rVV10", "program": "dft", "energy_above_hull_meV_per_atom": 0, "magnetic_order": "none"}, "notes_on_the_results": {"notes": ["Among the atoms of As, Vzz lies along 2 different directions.", "By Löwdin's projections, As's p orbital along the axis of Vzz holds 1.01 electrons, and the two across it 0.59 each on average. These counts move charge from anions to cations, so they compare only between sites with like neighbours, and to about 0.03 electron. In our tests such counts followed large changes of a gradient, but not always those of about 10%."]}, "run_times": {"this_property": ["r²SCAN+rVV10 single point with electric field gradients (20 atoms, 112 k-points): 12 s on 16 vCPUs (AMD EPYC).", "r²SCAN+rVV10 single point (20 atoms, 112 k-points): 15 s on 16 vCPUs (AMD EPYC).", "Together these used 7.2 vCPU-minutes."]}}